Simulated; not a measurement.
{"formula": "AgIn2PSe2", "space_group": "I-4m2", "property": "relaxed structure and formation energy", "method": {"name": "r²SCAN+rVV10", "program": "dft", "known_error": "On compounds with a large volume per atom in our tests, it missed measured formation enthalpies by 0.06 eV per atom and volumes by 1.7% on average. Its competing phases and elements may have used one too. Put on one zero, their energies agreed within 0.13 meV per atom in nine of ten, but about one magnetic run in fifty ended in another state."}, "notes": ["A learned potential took the relaxation's first steps, and DFT finished it. No distortion of lower symmetry was looked for, except any that an order of spins or orbitals brings, so the crystal may be unstable against one.", "The hull is built from a list of measured and predicted phases of these elements, in the same method. Most of those were relaxed by a learned potential and then loosely by DFT, which in a few left the potential's cell as it was.", "In our tests the cohesive energies of 22 transition metals missed by 0.4 eV per atom on average, and a compound carries its elements' errors in proportion.", "The formation energy is relative to fcc Ag, fcc In, black P (measured enthalpies usually start from red P or else from white P, which lies higher) and trigonal Se.", "Our list of phases has no other structure of this formula, so none was compared.", "r²SCAN+rVV10 puts Cu's and Ag's filled d levels too high, so such a compound's gap is typically 0.6 to 1.1 eV too narrow, and can close."], "caution": "Some of these results are doubtful; see the notes after them.", "values": {"formation_energy_eV_per_atom": -0.442, "energy_above_hull_meV_per_atom": 16, "cohesive_energy_eV_per_atom": 3.34, "band_gap_eV": 0.33, "gap_is_direct": true, "least_direct_gap_eV": 0.33, "density_g_per_cm3": 5.42, "volume_Å3_per_atom": 26.88, "magnetic_order": "none", "dimensions_of_bonding": 3, "is_polar": false, "nearest_neighbours_Å": {"In–P": 2.55, "In–Se": 2.61, "Ag–Se": 2.63}, "neighbours": {"Ag": "4 Se at 2.63 Å [AgSe₄ tetrahedron, angles 105 to 112°]", "In": "2 P at 2.55 Å and 2 Se at 2.61 Å [InP₂Se₂ tetrahedron]", "P": "4 In at 2.55 Å", "Se": "2 In at 2.61 Å and 2 Ag at 2.63 Å"}, "lowest_mixture_of_other_formulas": [{"formula": "AgIn5Se8", "space_group": "F-43m", "share_of_atoms": 0.583, "formation_energy_eV_per_atom": -0.63, "structure_is_by_analogy": true}, {"formula": "InP", "space_group": "F-43m", "share_of_atoms": 0.25, "formation_energy_eV_per_atom": -0.353, "structure_is_from": "the Materials Project"}, {"formula": "Ag", "share_of_atoms": 0.104}, {"formula": "AgP2", "space_group": "P2_1/c", "share_of_atoms": 0.062, "formation_energy_eV_per_atom": -0.041, "structure_is_from": "the Materials Project"}], "energy_above_that_mixture_meV_per_atom": 16}, "structure": {"cell": {"a": 4.18, "c": 18.456}, "sites": [["Ag", "2a", 0, 0, 0], ["In", "4e", 0, 0, 0.3289], ["P", "2c", 0, 0.5, 0.25], ["Se", "4f", 0, 0.5, 0.5865]], "relaxed_in": "r²SCAN+rVV10", "before_relaxation": {"source": "a calculated one, made by putting other elements into a structure from the Materials Project or the Crystallography Open Database and relaxing it with the learned potential PET-OMat", "space_group": "I-4m2", "cell": {"a": 4.258, "c": 18.626}, "sites": [["Ag", "2a", 0, 0, 0], ["In", "4e", 0, 0, 0.3286], ["P", "2c", 0, 0.5, 0.25], ["Se", "4f", 0, 0.5, 0.5862]]}}, "notes_on_the_results": {"notes": ["With a gap as narrow as this crystal's, r²SCAN+rVV10 can put the wrong valley lowest, as it does in Ge.", "Through its 4 Se, Ag shares corners with 4 Ag (Ag–Se–Ag 105°) and 8 In. Through its 2 P and 2 Se, In shares corners with 4 Ag and 8 In (In–P/Se–In 106 to 110°).", "The AgIn₅Se₈ in the mixture lies 6 meV per atom below a measured form, which is in space group P-42m (COD 1509418).", "No moments survive from a start with parallel spins.", "The band gap is direct, at Γ."]}, "run_times": {"relaxation_and_ground_state": ["r²SCAN+rVV10 single point, 5 runs (6 atoms): from 5 s (72 k-points, light settings) to 17 s (392 k-points) on 4 vCPUs (AMD EPYC), summing to 50 s.", "r²SCAN+rVV10 relaxation (6 atoms, 147 k-points, 6 steps): 16 s on 4 vCPUs (AMD EPYC).", "r²SCAN+rVV10 single point with band energies, 3 runs (6 atoms, 144 k-points): from 6 s (bands at 3 k-points) to 18 s (bands at 92 k-points) on 4 vCPUs (AMD EPYC), summing to 33 s.", "Together these used 6.6 vCPU-minutes."]}}